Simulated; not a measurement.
{"formula": "Ag2Br3Cl6", "space_group": "C2/c", "property": "relaxed structure and formation energy", "method": {"name": "r²SCAN+rVV10", "program": "dft"}, "notes": ["DFT took every step of the relaxation. No distortion of lower symmetry was looked for, except any that an order of spins or orbitals brings, so the crystal may be unstable against one.", "The hull is built from a list of measured and predicted phases of these elements, in the same method. Most of those were relaxed by a learned potential and then loosely by DFT, which in a few left the potential's cell as it was.", "In our tests the cohesive energies of 22 transition metals missed by 0.4 eV per atom on average, and a compound carries its elements' errors in proportion.", "The states at the Fermi level are averaged over about 0.1 eV.", "A label such as Br1 counts that element's sites, in the structure's order.", "The formation energy is relative to fcc Ag, solid Br₂ and Cl₂ molecules.", "Our list of phases has no other structure of this formula, so none was compared."], "caution": "Some of these results are doubtful; see the notes after them.", "structure": {"cell": {"a": 11.242, "b": 6.875, "c": 15.827, "beta": 107.38}, "sites": [["Ag", "8f", 0.0762, 0.2524, 0.003], ["Br", "4e", 0, 0.1074, 0.25], ["Br", "8f", 0.1644, 0.3926, 0.7508], ["Cl", "8f", 0.056, 0.104, 0.4081], ["Cl", "8f", 0.1315, 0.3908, 0.5962], ["Cl", "8f", 0.2092, 0.3993, 0.9097]], "relaxed_in": "r²SCAN+rVV10", "before_relaxation": {"source": "a calculated one from the Alexandria database", "space_group": "C2/c", "cell": {"a": 11.768, "b": 7.727, "c": 15.531, "beta": 103.79}, "sites": [["Ag", "8f", 0.077, 0.2472, 0.0018], ["Br", "4e", 0, 0.1048, 0.25], ["Br", "8f", 0.1593, 0.3812, 0.7465], ["Cl", "8f", 0.0531, 0.0992, 0.4095], ["Cl", "8f", 0.1113, 0.3995, 0.5901], ["Cl", "8f", 0.2163, 0.3675, 0.9084]]}}, "values": {"formation_energy_eV_per_atom": -0.335, "energy_above_hull_meV_per_atom": 31, "cohesive_energy_eV_per_atom": 2.03, "band_gap_eV": 0.0, "states_at_fermi_level_per_eV_per_atom": 0.49, "unenhanced_sommerfeld_coefficient_mJ_per_K2_per_mol_of_atoms": 1.16, "density_g_per_cm3": 3.8, "volume_Å3_per_atom": 26.53, "magnetic_order": "none", "dimensions_of_bonding": 3, "is_polar": false, "nearest_neighbours_Å": {"Br–Cl": 2.36, "Ag–Cl": 2.55}, "neighbours": {"Ag": "6 Cl at 2.55 to 2.85 Å [AgCl₆ octahedron, uneven bonds, angles 81 to 98°]", "Br1": "2 Cl at 2.39 Å (179° apart)", "Br2": "2 Cl at 2.36 and 2.41 Å (177° apart)", "Cl1": "1 Br at 2.39 Å and 2 Ag at 2.55 and 2.85 Å", "Cl2": "1 Br at 2.36 Å and 2 Ag at 2.58 and 2.83 Å", "Cl3": "1 Br at 2.41 Å and 2 Ag at 2.60 and 2.61 Å"}, "shortest_distances_of_other_pairs_Å": {"Ag–Ag": 3.8}, "lowest_mixture_of_other_formulas": [{"formula": "Ag3Cl5", "space_group": "C2/m", "share_of_atoms": 0.485, "formation_energy_eV_per_atom": -0.621, "structure_is_by_analogy": true}, {"formula": "BrCl", "space_group": "Cmcm", "share_of_atoms": 0.424, "formation_energy_eV_per_atom": -0.132, "structure_is_from": "the Materials Project"}, {"formula": "Br2Cl", "space_group": "P-1", "share_of_atoms": 0.091, "formation_energy_eV_per_atom": -0.093, "structure_is_from": "our own calculations"}], "energy_above_that_mixture_meV_per_atom": 31, "lower_form_from_a_second_start": {"space_group": "C2/c", "cell": {"a": 11.833, "b": 6.519, "c": 14.662, "beta": 94.82}, "sites": [["Ag", "8f", 0.0905, 0.2446, 0.0019], ["Br", "4e", 0, 0.0571, 0.25], ["Br", "8f", 0.1674, 0.434, 0.7508], ["Cl", "8f", 0.0878, 0.072, 0.4026], ["Cl", "8f", 0.0807, 0.4294, 0.5952], ["Cl", "8f", 0.2479, 0.4543, 0.9038]]}}, "notes_on_the_results": {"notes": ["Through its 6 Cl, Ag shares edges with 3 Ag. That count leaves out Br.", "Started from a learned potential's guess instead, DFT relaxes the crystal into another form, with space group C2/c and 25.61 Å³ per atom, which is 9 meV per atom lower, and which the energy above the hull doesn't count.", "Neighbours in that form: Ag has 6 Cl at 2.52 to 2.86 Å [AgCl₆ octahedron, uneven bonds, angles 81 to 101°]. Br1 has 2 Cl at 2.39 Å (175° apart). Br2 has 2 Cl at 2.37 and 2.42 Å (177° apart). Cl1 has 1 Br at 2.39 Å and 2 Ag at 2.52 and 2.86 Å. Cl2 has 1 Br at 2.42 Å and 2 Ag at 2.54 and 2.66 Å. Cl3 has 1 Br at 2.37 Å and 2 Ag at 2.61 and 2.80 Å. The shortest Ag–Ag distance is 3.78 Å.", "The other values and the later notes are of the crystal, and not of that form.", "No lower state came from starting with parallel or opposed spins.", "Its Fermi level lies about 0.3 eV below a gap of about 1.1 eV, with 2 holes between them for every 22 atoms.", "By the formula's charges, there are holes on its Ag or its anions, which r²SCAN+rVV10 may spread too far. So the real crystal may have moments or a gap, as most other salts with such holes do in our calculations."], "on_the_method": {"known_error": "On compounds with a large volume per atom in our tests, it missed measured formation enthalpies by 0.06 eV per atom and volumes by 1.7% on average. Its competing phases and elements may have used any of our builds. Put on one zero, their energies agreed within 0.13 meV per atom in nine of ten, but about one magnetic run in fifty ended in another state."}}, "run_times": {"relaxation_and_ground_state": ["The learned potential PET-MAD, first guess at the structure, which DFT may not use (22 atoms): 21 s on 4 vCPUs (AMD EPYC).", "r²SCAN+rVV10 single point, 35 runs: from 6 s (22 atoms, 36 k-points, spin-polarised, light settings) to 1.9 min (44 atoms, 30 k-points, spin-polarised, light settings) on 16 vCPUs, summing to 12 min.", "r²SCAN+rVV10 relaxation, 4 runs (22 atoms): from 5 s (36 k-points, 2 steps) to 15 s (64 k-points, 9 steps) on 16 vCPUs (AMD EPYC), summing to 41 s.", "r²SCAN+rVV10 single point with band energies (22 atoms, 100 k-points, bands at 128 k-points): 42 s on 16 vCPUs (Intel Xeon).", "Together these used 3.7 vCPU-hours."]}}